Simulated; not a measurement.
{"formula": "Sr2Pd4GeSb3", "space_group": "P-4m2", "property": "Mössbauer parameters", "of": {"nucleus": "121Sb"}, "method": {"name": "r²SCAN", "program": "dft", "known_error": "In our tests its isomer shifts missed 16 measured ones by 0.5 mm/s on average, and its quadrupole couplings missed 83 measured ones of various elements, three of them Sb's, by 10% in the median."}, "notes": ["The parameters are for atoms at rest. Velocities are for the γ ray of 37.13 keV. The coupling is eQVzz, for the ground level's tabulated quadrupole moment Q of −543 mb (Stone, IAEA, INDC(NDS)-0833, 2021). A site's number counts its element's sites in the structure's order.", "The isomer shift is against InSb, from the density at the nucleus by a straight line that is fitted to the measured shifts of 16 sites. In our tests that line put InSb itself at +0.47 mm/s, and not at zero. How well it ranks similar crystals hasn't been tested.", "Spin–orbit coupling is left out, which can move the gradients at and beside Sb. In our tests it moved some heavy elements' by next to nothing, and Bi's in Bi₂Se₃ by over half."], "structure": {"cell": {"a": 4.587, "c": 10.71}, "sites": [["Sr", "2g", 0, 0.5, 0.25], ["Pd", "1a", 0, 0, 0], ["Pd", "1b", 0.5, 0.5, 0], ["Pd", "2g", 0, 0.5, 0.6217], ["Ge", "1c", 0.5, 0.5, 0.5], ["Sb", "1d", 0, 0, 0.5], ["Sb", "2g", 0, 0.5, 0.8695]], "relaxed_in": "r²SCAN", "starting_structure": "a calculated one from the Alexandria database"}, "values": {"sites": {"Sb1": {"isomer_shift_mm_per_s": 0.41, "quadrupole_coupling_mm_per_s": 6.79, "Vzz_1e21_V_per_m2": -15.5, "asymmetry": 0, "Vzz_axis": "along c"}, "Sb2": {"isomer_shift_mm_per_s": 1.33, "quadrupole_coupling_mm_per_s": -2.02, "Vzz_1e21_V_per_m2": 4.61, "asymmetry": 0.41, "Vzz_axis": "along c (towards a neighbouring Pd)"}}, "mean_isomer_shift_mm_per_s": 1.02}, "ground_state": {"method": "r²SCAN", "program": "dft", "energy_above_hull_meV_per_atom": 6, "magnetic_order": "none"}, "notes_on_the_results": {"notes": ["By Löwdin's projections, Sb1's valence shell holds 1.54 s and 3.38 p electrons, of which the p orbital along the axis of Vzz holds 1.26 electrons, and the two across it 1.06 each on average; Sb2's valence shell holds 1.50 s and 3.55 p electrons, of which the p orbital along the axis of Vzz holds 1.14 electrons, and the two across it 1.21 each on average. These counts move charge from anions to cations, so they compare only between sites with like neighbours, and to about 0.03 electron. In our tests such counts followed large changes of a gradient, but not always those of about 10%. In a few test crystals an s electron was worth about −19 mm/s of shift, and a p electron +1."]}, "run_times": {"this_property": ["r²SCAN single point with electric field gradients (10 atoms, 1,690 k-points): 32 s on 16 vCPUs (AMD EPYC).", "r²SCAN single point with electric field gradients (10 atoms, 784 k-points): 42 s on 4 vCPUs (AMD EPYC).", "r²SCAN single point (10 atoms, 384 k-points): 31 s on 4 vCPUs (AMD EPYC).", "Together these used 13 vCPU-minutes."]}}